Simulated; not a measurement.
{"formula": "ZnSeO3", "space_group": "Pbca", "property": "band gap under pressure", "method": {"name": "r²SCAN, from cells of slightly less and more volume with the shape and atoms relaxed, at 0 K", "program": "dft", "known_error": "In our tests of r²SCAN on nine mostly stiff crystals without moments, the gap's dE/d ln V was on average 1.0 eV from the measured one and its dE/dP 7 meV per GPa, though a soft crystal's error per GPa can be many times that."}, "notes": ["The remaining notes are on the crystal's structure and ground state.", "The gap in r²SCAN is typically 20 to 30% too narrow, by our tests."], "caution": "Some of these results are doubtful; see the notes after them.", "values": {"gap_slope_with_pressure_meV_per_GPa": null, "gap_slope_with_log_volume_eV": null, "least_direct_gap_slope_with_log_volume_eV": -1.66, "hydrostatic_bulk_modulus_GPa": 45.7}, "structure": {"cell": {"a": 6.222, "b": 11.983, "c": 7.246}, "sites": [["Zn", "8c", 0.1344, 0.0953, 0.1083], ["Se", "8c", 0.1098, 0.1425, 0.5439], ["O", "8c", 0.0185, 0.5933, 0.153], ["O", "8c", 0.1585, 0.5654, 0.5292], ["O", "8c", 0.1996, 0.233, 0.9666]], "relaxed_in": "r²SCAN", "starting_structure": "a measured one from the Crystallography Open Database"}, "ground_state": {"method": "r²SCAN", "program": "dft", "energy_above_hull_meV_per_atom": 0, "band_gap_eV": 4.68, "magnetic_order": "none"}, "notes_on_the_results": {"notes": ["With 2% less and more volume (steps of 0.02 in ln V), and the shape and atoms relaxed, the pressure changes by +0.97 and −0.86 GPa, which is a bulk modulus of 45.7 GPa. Each 1% of volume changes a by 0.29%, b by −0.05% and c by 0.76%.", "The r²SCAN gap changes by +14 meV when squeezed and by −25 meV when stretched. Those make no single slope. The squeezed side alone gives a dE/d ln V of −0.71 eV and the stretched side −1.23, and neither counts as a result.", "The least direct gap changes by +29 meV when squeezed and by −37 meV when stretched, so its dE/d ln V is −1.66 eV and its dE/dP is 36.4 meV per GPa.", "The remaining notes are on the crystal's structure and ground state.", "Only estimates put some other structures of this formula higher, so one may still be lower. They rest partly on a stored DFT result in the DFT code's r²SCAN+rVV10, shifted by a fit to the scale of the DFT code's r²SCAN, and partly on a structure that a learned potential relaxed, and DFT didn't."]}, "run_times": {"this_property": ["r²SCAN relaxation in a fixed cell, 6 runs (40 atoms, 90 k-points): from 34 s to 76 s (both of those: 5 steps) on 16 vCPUs, summing to 4.6 min.", "r²SCAN single point with band energies, 3 runs (40 atoms, 18 k-points): from 16 s (bands at 37 k-points) to 19 s (bands at 38 k-points) on 16 vCPUs, summing to 53 s.", "Together these used 88 vCPU-minutes."]}}